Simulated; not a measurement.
{"formula": "NiIrS4", "space_group": "P2_1/c", "property": "plasma frequency and Fermi velocity", "method": {"name": "r²SCAN", "program": "The DFT code and BoltzTraP2 26.3.1", "known_error": "In our tests on 28 metals, its plasma frequencies missed the measured ones by 13% in the median and were mostly too high, most of all in the magnets Fe and FeSn, at 1.7 and 2.6 times the measured."}, "notes": ["BoltzTraP2 interpolated the bands from 772 irreducible k-points. The sums over the Fermi surface are at 300 K, without spin–orbit coupling, averaged over magnetic domains. The plasma frequency is Drude's, unscreened. All electrons are taken to have one mean free path λ, which isn't calculated. Correlations that make electrons heavier are left out.", "These are the figures of the magnetic order that is given, and can change much with that order.", "The remaining notes are on the crystal's structure and ground state.", "r²SCAN can give a metal moments that are too large, or that the real one lacks, and can choose the wrong order."], "caution": "Some of these results are doubtful; see the notes after them.", "values": {"plasma_frequency_eV": 0.44, "rms_fermi_velocity_1e5_m_per_s": 1.03, "resistivity_times_mean_free_path_1e-16_ohm_m2": 286, "lowest_plasma_frequency_eV": 0.36, "highest_plasma_frequency_eV": 0.48, "resistivity_times_mean_free_path_along_best_axis_1e-16_ohm_m2": 245, "resistivity_times_mean_free_path_along_worst_axis_1e-16_ohm_m2": 394}, "structure": {"cell": {"a": 5.647, "b": 5.706, "c": 5.761, "beta": 88.29}, "sites": [["Ni", "2a", 0, 0, 0], ["Ir", "2d", 0.5, 0, 0.5], ["S", "4e", 0.1127, 0.1086, 0.396], ["S", "4e", 0.3742, 0.6283, 0.3695]], "relaxed_in": "r²SCAN", "starting_structure": "a calculated one from the Alexandria database"}, "ground_state": {"method": "r²SCAN", "program": "dft", "energy_above_hull_meV_per_atom": 73, "magnetic_order": "antiferromagnetic"}, "notes_on_the_results": {"notes": ["The plasma frequency is 0.48 eV at 22° from a, 0.46 along b and 0.36 at 21° from [10−1], with a root mean square of 0.44. On their own k-mesh, these sums have 0.11 states per eV and atom at the Fermi level.", "The resistivity times λ is 245 × 10⁻¹⁶ Ω m² at 19° from a, 259 along b and 394 at 19° from the normal to the ab plane, with a harmonic mean of 286.", "In this method it has few carriers, whose number rests on a slight overlap of the bands, so these figures are only rough.", "The remaining notes are on the crystal's structure and ground state.", "The ground state's bands, in r²SCAN, touch or overlap only slightly, and that functional can close a real gap."]}, "run_times": {"this_property": ["r²SCAN single point with band energies, 6 runs (24 atoms, 240 k-points, spin-polarised): from 78 s (bands at 98 k-points) to 2.3 min (bands at 320 k-points) on 16 vCPUs (AMD EPYC), summing to 11 min.", "BoltzTraP2, band interpolation and Boltzmann transport, 3 runs (24 atoms, 12 bands): from 4 s (98 irreducible k-points) to 6 s (772 irreducible k-points) on 4 vCPUs (AMD EPYC), summing to 14 s.", "Together these used 2.8 vCPU-hours."]}}